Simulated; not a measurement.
{"formula": "Rb3Y3HfS8", "space_group": "R-3m", "property": "Bader charges", "method": {"name": "r²SCAN+rVV10, with Bader's analysis of the density", "program": "our DFT code", "known_error": "In our tests on over 100 crystals, our DFT code's and VASP's mean charges of an element differed by 0.01 e in the median, and by about 0.3 e at most, in perchlorates, where our DFT code's match a calculation with all the electrons."}, "notes": ["Sites are numbered by element in the order of the structure's list, and are given only where an element's atoms differ by 0.05 e or more.", "A Bader charge is not an oxidation state: in a salt it's usually smaller, and in an alloy it also counts how the atoms share the space.", "Our own script averages the atoms' charges, and gives any maximum of the density on a bond between two like atoms of a non-metal or metalloid to those atoms.", "The values leave out spin–orbit coupling.", "The remaining notes are on the crystal's structure and ground state.", "The gap in r²SCAN+rVV10 is typically 20 to 30% too narrow, by our tests."], "values": {"mean_charges_e": {"Rb": 0.82, "Y": 2.03, "Hf": 2.29, "S": -1.35}, "charges_of_unlike_sites_e": {"S1": -1.4, "S2": -1.34}, "mean_basin_volumes_Å3": {"Rb": 27.4, "Y": 14.4, "Hf": 12.5, "S": 32.9}}, "structure": {"cell": {"a": 7.887, "c": 23.224}, "sites": [["Rb", "9d", 0.5, 0, 0.5], ["Y", "9e", 0.5, 0, 0], ["Hf", "3a", 0, 0, 0], ["S", "6c", 0, 0, 0.269], ["S", "18h", 0.1572, 0.8428, 0.0618]], "relaxed_in": "r²SCAN+rVV10", "starting_structure": "a calculated one from the Alexandria database"}, "ground_state": {"method": "r²SCAN+rVV10", "program": "our DFT code", "energy_above_hull_meV_per_atom": 3, "magnetic_order": "none"}, "notes_on_the_results": {"notes": ["The basins leave out 4% of the cell, where the density is under 0.001 electrons per bohr³."]}, "run_times": {"this_property": ["Our DFT code, r²SCAN+rVV10 single point with Bader charges (15 atoms, 100 k-points): 42 s on 4 vCPUs (AMD EPYC)."]}}